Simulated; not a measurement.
{"formula": "MgZrCo", "space_group": "Cmcm", "property": "magnetic ordering temperature, exchange couplings and magnons", "method": {"name": "r²SCAN linear response, with a classical Monte Carlo", "program": "The DFT code and UppASD 6.0.2"}, "notes": ["The spins are turned slightly, with all the electrons free to relax, and the energy is mapped on E = −Σ J e·e over pairs of unit vectors, so a positive J favours parallel spins.", "The Curie–Weiss temperature is much rougher than an ordering temperature, and can have the wrong sign where couplings compete.", "A coupling's neighbours are the number of such pairs that an atom of its first site has, on average.", "The remaining notes are on the crystal's structure and ground state.", "r²SCAN puts the magnetic metals Cr, Fe and Co too low in energy beside many of their compounds, so one that has been made can seem unstable, most of all where that element is among its competing phases.", "r²SCAN can give a metal moments that are too large, or that the real one lacks, and can choose the wrong order."], "caution": "Some of these results are doubtful; see the notes after them.", "values": {"neel_temperature_K": 241, "mean_field_temperature_K": 362, "curie_weiss_temperature_K": 107, "model_keeps_the_order": true, "magnon_bandwidth_meV": 299, "fastest_magnon_speed_km_per_s": 86, "mean_spins_by_hirshfeld_partitioning_μB": {"Co": 0.88}, "chief_couplings": [{"pair": "Co–Co", "distance_Å": 2.65, "neighbours": 2, "spins": "opposed", "J_meV": -0.7}, {"pair": "Co–Co", "distance_Å": 3.17, "neighbours": 2, "spins": "parallel", "J_meV": 21.4}, {"pair": "Co–Co", "distance_Å": 4.1, "neighbours": 2, "spins": "parallel", "J_meV": 1.5}, {"pair": "Co–Co", "distance_Å": 4.13, "neighbours": 4, "spins": "opposed", "J_meV": -6.6}, {"pair": "Co–Co", "distance_Å": 5.18, "neighbours": 4, "spins": "parallel", "J_meV": -3.1}, {"pair": "Co–Co", "distance_Å": 6.34, "neighbours": 2, "spins": "parallel", "J_meV": 9.7}, {"pair": "Co–Co", "distance_Å": 7.12, "neighbours": 4, "spins": "opposed", "J_meV": -1.4}, {"pair": "Co–Co", "distance_Å": 9.38, "neighbours": 4, "spins": "parallel", "J_meV": 0.5}, {"pair": "Co–Co", "distance_Å": 9.51, "neighbours": 2, "spins": "parallel", "J_meV": 1.9}]}, "structure": {"cell": {"a": 3.169, "b": 17.145, "c": 4.101}, "sites": [["Mg", "4c", 0, 0.2001, 0.25], ["Zr", "4c", 0, 0.4217, 0.25], ["Co", "4c", 0, 0.0488, 0.25]], "relaxed_in": "r²SCAN", "starting_structure": "a calculated one from the Alexandria database"}, "ground_state": {"method": "r²SCAN", "program": "dft", "energy_above_hull_meV_per_atom": 83, "magnetic_order": "antiferromagnetic"}, "notes_on_the_results": {"notes": ["With all its spins parallel, the crystal lies 15 meV per spin above this order in r²SCAN, which is far less than in the model. So its spins don't follow the model, and none of these values can be relied on.", "In this calculation it is a metal. The moment on Zr (0.19 μB) counts as induced, and not as a spin. Induced moments are by Hirshfeld's partitioning. The spins of Co are given the atoms' own moments, by Hirshfeld's partitioning, since the DFT code's figure for the moment that turns with each is much smaller, or of the other sign. The magnons depend on that choice, and are rough.", "All of one atom's couplings add up to: Co +93.6 meV. In such a sum each counts as positive where it favours this order. The model fades them out between 12 and 24 Å, and each sum is of the faded ones, though the chief couplings are given whole. In the model, parallel spins lie 33 meV per spin above this order, with the structure held.", "In the model this order is stable against every small turn, so no spiral, canting or other order lies lower.", "In one direction its order has next to no stiffness, since its layers or chains are hardly coupled or since couplings cancel, and a lone layer or chain of such spins never quite orders. So the Monte Carlo's figure is only an estimate: the temperature at which the order spreads across the finite sample that was simulated, or across one of its layers. Whether and where the real crystal orders would depend on its anisotropy and on quantum fluctuations, which are left out.", "The magnons are from linear spin-wave theory without anisotropy. The long waves' speed in the slowest direction couldn't be settled. The higher magnons would be broadened by the electrons' spin flips. The model holds these small moments at a fixed size, so its magnons may be far off.", "The response is on a k-mesh of 600 points, with a smearing of 0.1 eV.", "Moments this small change their size as they turn, which the model leaves out, so the temperatures may be wrong by a factor of two or more.", "A metal's distant couplings converge slowly. In our test on 142 metals of up to 16 atoms, by the force theorem, a k-mesh 1.5 times as fine, with the couplings faded out by 36 Å, changed the mean-field temperature by a median 1%. It changed those stiffnesses and magnon speeds that we would give as values by a median 3%, and one in ten by over 14%, and it reversed the order's stability against small turns in 9 of the metals.", "The remaining notes are on the crystal's structure and ground state.", "Against the structure on which the magnetic orders were first compared, the lowest one's relaxation strains the crystal by up to 3.4% and shifts atoms by up to 0.10 Å."]}, "run_times": {"this_property": ["r²SCAN single point (12 atoms, 70 k-points, spin-polarised, light settings): 12 s on 4 vCPUs (AMD EPYC).", "r²SCAN single point with exchange couplings (12 atoms, 600 k-points, spin-polarised): 14 min on 16 vCPUs (Intel Xeon).", "UppASD, classical Heisenberg Monte Carlo temperature scan with the model's ground state and spin waves (4 spins and 2,084 couplings per cell, supercells of some thousands of spins): 9.5 min on 2 vCPUs (AMD EPYC).", "Together these used 4.1 vCPU-hours."]}}